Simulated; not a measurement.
{"formula": "AuSiAs", "space_group": "C2", "property": "relaxed structure and formation energy", "method": {"name": "r²SCAN", "program": "our DFT code", "known_error": "On compounds other than oxides and halides in our tests, it missed measured formation enthalpies by 0.06 eV per atom and volumes by 1.6% on average. Its competing phases and elements may have used one too. Put on one zero, their energies agreed within 0.13 meV per atom in nine of ten, but about one magnetic run in fifty ended in another state."}, "notes": ["A learned potential took the relaxation's first steps, and DFT finished it. No distortion of lower symmetry was looked for, except any that an order of spins or orbitals brings, so the crystal may be unstable against one.", "The values with spin–orbit coupling rest on a further run, with no atom moved. All the others leave it out. In our tests on six compounds, our DFT code and VASP differed by 0.01 eV per atom on average in the coupling's effect on the formation energy.", "The hull is built from a list of measured and predicted phases of these elements, in the same method. Most of those were relaxed by a learned potential and then loosely by DFT, which in a few left the potential's cell as it was.", "In our tests the cohesive energies of 22 transition metals missed by 0.4 eV per atom on average, and a compound carries its elements' errors in proportion.", "The formation energy is relative to fcc Au, diamond Si and black As (not its usual form)."], "caution": "Some of these results are doubtful; see the notes after them.", "structure": {"cell": {"a": 7.409, "b": 6.152, "c": 6.238, "beta": 119.1}, "sites": [["Au", "4c", 0.2497, 0, 0.2624], ["Si", "4c", 0.1812, 0.8664, 0.5776], ["As", "4c", 0.1881, 0.618, 0.0882]], "relaxed_in": "r²SCAN", "before_relaxation": {"source": "a guess, made by putting other elements into another crystal's structure, and relaxing or resizing it with learned potentials", "space_group": "C2", "cell": {"a": 7.468, "b": 6.165, "c": 6.259, "beta": 119.17}, "sites": [["Au", "4c", 0.249, 0, 0.2623], ["Si", "4c", 0.18, 0.8668, 0.5758], ["As", "4c", 0.1882, 0.6175, 0.0881]]}}, "values": {"formation_energy_eV_per_atom": -0.129, "energy_above_hull_meV_per_atom": 46, "cohesive_energy_eV_per_atom": 3.78, "band_gap_eV": 0.6, "gap_is_direct": false, "least_direct_gap_eV": 0.95, "density_g_per_cm3": 8.02, "volume_Å3_per_atom": 20.7, "magnetic_order": "none", "formation_energy_with_spin_orbit_eV_per_atom": -0.146, "band_gap_with_spin_orbit_eV": 0.58, "least_direct_gap_with_spin_orbit_eV": 0.89, "dimensions_of_bonding": 3, "is_polar": true, "nearest_neighbours_Å": {"Si–Si": 2.37, "Si–As": 2.39, "Au–Si": 2.4}, "neighbours": {"Au": "2 Si at 2.40 and 2.42 Å and 2 As at 2.54 and 2.55 Å [AuSi₂As₂ square; 2 more As at 3.73 to 3.82 Å]", "Si": "1 Si at 2.37 Å, 1 As at 2.39 Å and 2 Au at 2.40 and 2.42 Å [2 more As at 3.44 to 3.51 Å]", "As": "1 Si at 2.39 Å, 1 As at 2.45 Å and 2 Au at 2.54 and 2.55 Å"}, "shortest_distances_of_other_pairs_Å": {"Au–Au": 3.44}, "lowest_mixture_of_other_formulas": [{"formula": "SiAs", "space_group": "Cmc2_1", "share_of_atoms": 0.667, "formation_energy_eV_per_atom": -0.124, "structure_is_by_analogy": true}, {"formula": "Au", "share_of_atoms": 0.333}], "energy_above_that_mixture_meV_per_atom": -46}, "notes_on_the_results": {"notes": ["With a gap as narrow as this crystal's, r²SCAN can put the wrong valley lowest, as it does in Ge.", "The crystal lies 46 meV per atom above another structure of this formula, one from our own calculations in space group Cc. That structure has a formation energy of −0.175 eV per atom and 20.6 Å³ per atom, and is listed with 6 atoms in its primitive cell. On its own mesh of k-points, that structure's gap is 0.7 eV in r²SCAN (a full calculation, which looks between those k-points, may find it up to 1 eV narrower, or closed).", "The relaxed crystal is itself among the listed phases, one built by analogy with a form of AuGeAs.", "No moments survive from a start with parallel spins.", "The band gap is indirect, from a point near k = (0.62, 0, −0.32) to a point near k = (0.48, 0.3, −0.69). The least direct gap lies at a point near k = (0.42, 0, −0.4). Here k is in the reciprocal axes of the conventional cell.", "At its size, the gap in r²SCAN is typically 20 to 40% too narrow, by our tests, and can be under half the real one."]}, "run_times": {"relaxation_and_ground_state": ["The learned potential PET-MAD, first guess at the structure, which DFT may not use (6 atoms): 10 s on 4 vCPUs (Intel Xeon).", "Our DFT code, r²SCAN single point, 3 runs (6 atoms): from 7 s (100 k-points) to 16 s (300 k-points) on 4 vCPUs (AMD EPYC), summing to 35 s.", "Our DFT code, r²SCAN relaxation (6 atoms, 75 k-points, 7 steps): 16 s on 4 vCPUs (AMD EPYC).", "Our DFT code, r²SCAN single point with band energies (6 atoms, 175 k-points, bands at 300 k-points): 12 s on 16 vCPUs (AMD EPYC).", "Our DFT code, r²SCAN single point with band energies, 2 runs (6 atoms, 175 k-points): 14 s (bands at 60 k-points) and 15 s (bands at 127 k-points) on 4 vCPUs (AMD EPYC).", "Our DFT code, r²SCAN+SOC single point with band energies (6 atoms, 100 k-points, bands at 16 k-points): 12 s on 16 vCPUs (AMD EPYC).", "Together these used 12 vCPU-minutes."]}}